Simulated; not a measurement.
{"formula": "BaGe2P2", "space_group": "P4_2mc", "property": "point defect", "of": {"defect": "Ge vacancy", "site": ["Ge", "4e", 0.1666, 0.5, 0.6174]}, "method": {"name": "DD-RSH-CAM supercell at one k-point, with the atoms held where r²SCAN left them after a search in PBEsol, and corrected for its size", "program": "VASP 6.6.1, with our DFT code for the band gap and the permittivities, and pydefect 0.10.1 for the correction", "known_error": "This sort of defect wasn't checked systematically, but donors' levels deeper than 0.1 eV were 0.4 eV from measured ones on average, and anion vacancies' 0.2 eV."}, "caution": "Some of these results are doubtful; see the notes after them.", "values": {"host_band_gap_eV": 1.23, "stable_charges": [2, 1, 0], "transition_levels": [{"charges": "+2/+1", "above_valence_band_eV": 0.29, "below_conduction_band_eV": 0.93}, {"charges": "+1/0", "above_valence_band_eV": 0.39, "below_conduction_band_eV": 0.84}]}, "structure": {"cell": {"a": 7.66, "c": 8.54}, "sites": [["Ba", "2a", 0, 0, 0], ["Ba", "2c", 0, 0.5, 0.0287], ["Ge", "4e", 0.1666, 0.5, 0.6174], ["Ge", "4e", 0.3321, 0.5, 0.369], ["P", "8f", 0.2349, 0.2503, 0.7588]], "relaxed_in": "r²SCAN", "starting_structure": "a measured one from the Crystallography Open Database"}, "ground_state": {"method": "r²SCAN", "program": "our DFT code", "energy_above_hull_meV_per_atom": 0, "magnetic_order": "none"}, "notes_on_the_results": {"notes": ["Charges from +2 to −4 were calculated, in a supercell of 60 atoms whose images lie 10.8 Å apart. There, at one mean-value k-point, away from Γ, VASP relaxed 47 defect structures with PBEsol, and then, with r²SCAN, the best at each charge that the defect held. A relaxation stops, often at its first step in the second functional, once it is predicted to gain under 4 meV more in the first or 8 meV in the second, and that gain is counted. One that runs out of steps may have up to 50 meV left. The size correction (after Kumagai and Oba) uses a static permittivity of 16.9 to 19.1 by axis. Of two sites it is on the one that is lowest at a charge of −2, by 0.27 eV in PBEsol. Its other charges were started only there, and on another site its levels may differ.", "VASP then ran DD-RSH-CAM on six of the defect's structures and on the perfect cell, with the atoms held. Those are the states that were stable in r²SCAN or might become so, and the hybrid hasn't tested any other charge. The valence-band top is the perfect cell's highest level, moved by r²SCAN's step from its k-point to the true top, and the gap of 1.2 eV is DD-RSH-CAM's by our DFT code. DD-RSH-CAM's share of exact exchange falls from 100% at short range to 9% at long range, which is the inverse of the crystal's electronic permittivity, and is half way between at 0.4 Å.", "A hybrid can put a charge's structures and spins in another order than r²SCAN does, and tends to favour bonds between anions. So any other one that r²SCAN had relaxed was to be repeated too, if by r²SCAN's differences of energy it would come within 0.2 eV of being stable in DD-RSH-CAM, or within 0.8 eV where it has more such bonds than r²SCAN's choice. That added three runs, at a charge of +2, +1 and 0. For the charge of +1, a state with two more such bonds lies 0.03 eV below the first one that DD-RSH-CAM ran, and takes its place. r²SCAN had put it about as low as its own choice.", "As the Fermi level rises through the gap, the defect's charge goes from +2 to +1, then 0. (+2/+1) lies 0.29 eV above the valence-band top and 0.93 eV below the conduction-band bottom. (+1/0) lies 0.39 eV above the valence-band top and 0.84 eV below the conduction-band bottom. No negative state was found to be stable in the gap (though the crossing (0/−2) lies only 0.23 eV inside the conduction band).", "Counting from the valence-band top, the study from r²SCAN's energies, in HSE06's gap of 1.3 eV, has (+2/+1) at 0.26 eV; (+1/0) at 0.35 eV. That puts (+2/+1) 0.99 eV and (+1/0) 0.90 eV below HSE06's conduction-band bottom.", "At a charge of 0, one P atom nearby moves 2.3 Å, into the empty site, and then has 1 P at 2.18 Å and 2 Ge at 2.44 Å. At a charge of +1, with one unpaired electron and 39% of the atoms' spin on one Ge, one Ge atom nearby moves 2.5 Å, into the empty site (so that the vacancy is then on that atom's site), and then has 3 P at 2.33 to 2.48 Å and 1 Ge at 2.50 Å, and 7 atoms have between them formed 1 P–P bond of 2.16 Å, 3 Ge–P bonds of 2.33 to 2.43 Å and 1 Ge–Ge bond of 2.50 Å. At a charge of +2, one Ge atom nearby moves 2.4 Å, into the empty site (so that the vacancy is then on that atom's site), and then has 3 P at 2.33 to 2.52 Å and 1 Ge at 2.52 Å, and 7 atoms have between them formed 1 P–P bond of 2.16 Å, 3 Ge–P bonds of 2.33 to 2.44 Å and 1 Ge–Ge bond of 2.52 Å.", "At the higher charges, the vacancy's holes can bond the anions around it in many ways. So further starting structures brought those anions together, or moved one towards the empty site. The most promising new structures, if any, were also relaxed in r²SCAN, and count where it finds them clearly lower. A still lower one isn't ruled out. That near the valence-band top, and at so high a charge, (+2/+1) may not lie in the gap at all, given the error of the correction for the cell's size.", "At a charge of 0 it has in effect become P on Ge's site beside a vacancy of P. No barrier to that change was calculated, so a plain vacancy may persist, with other levels. At a charge of +1 and +2 the vacancy has moved from the site that is named to a neighbouring one, which may be of another kind. Only the nearest neighbours are listed, so longer bonds may be left out.", "The charge +1 is stable by only 0.05 eV, which is within this method's error, so it may not be stable at all.", "The remaining notes are on the crystal's structure and ground state.", "At its size, the gap in r²SCAN is typically 20 to 40% too narrow, by our tests, and can be under half the real one."]}, "run_times": {"this_property": ["Our DFT code, r²SCAN DFPT permittivity and Born charges with their ground state (20 atoms, 48 k-points, 192-point k-mesh for the density and further k-points of its own for the field's response): 2.2 min on 16 vCPUs (AMD EPYC).", "Our DFT code, RPA@r²SCAN dielectric matrix at one q-point with its ground state (20 atoms, 1 k-point, 2,090 empty bands, 100 eV screening cutoff): 63 s on 16 vCPUs (Intel Xeon).", "Our DFT code, DD-RSH-CAM single point (20 atoms, 32 k-points): 99 s on 32 vCPUs (AMD EPYC).", "Our DFT code, DD-RSH-CAM's screened stand-in single point with band energies (20 atoms, 32 k-points, bands at 2 k-points): 2.1 min on 32 vCPUs (AMD EPYC).", "Our DFT code, r²SCAN single point (20 atoms, 3×3×3 k-mesh): 14 s on 4 vCPUs (AMD EPYC).", "Our DFT code, HSE06 single point with band energies (20 atoms, 32 k-points, bands at 2 k-points): 2.1 min on 32 vCPUs (AMD EPYC).", "Our DFT code, r²SCAN single point with band energies (20 atoms, 54 k-points, bands at 4 k-points): 35 s on 4 vCPUs (AMD EPYC).", "Our DFT code, r²SCAN DFPT Γ-point phonons, permittivity and Born charges with their ground state (20 atoms, 48 k-points, 192-point k-mesh for the density and further k-points of its own for the field's response): 12 min on 4 vCPUs (Intel Xeon 6975P-C).", "pydefect, finite-size charge corrections, 50 runs: 1 to 4 s each on 4 vCPUs, summing to 1.9 min.", "Its runs, timed or not, include those on the perfect crystal, and the semilocal search for the defect's structures."]}}